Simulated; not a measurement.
{"formula": "KScSe4", "space_group": "P4/nbm", "property": "spin–orbit splittings at the band edges", "method": {"name": "r²SCAN with spin–orbit coupling", "program": "dft", "known_error": "In our tests on 11 semiconductors with no atom heavier than tellurium, r²SCAN's split-off energies were typically 5% under the measured ones (in Carrier and Wei, arXiv:cond-mat/0403409), while its gaps are usually too narrow, and its spin splittings have had only one test against measurement (Sakano et al., arXiv:1205.3005)."}, "notes": ["The bands, and so the gap, were made self-consistent with spin–orbit coupling, with no atom moved.", "The crystal has an inversion, which with time reversal keeps every level twofold, so no band's spins are split.", "Coordinates of k are in the reciprocal axes of the conventional cell."], "caution": "The crystal's structure or ground state is in some doubt; see the notes after the results.", "structure": {"origin_choice": 2, "cell": {"a": 6.066, "c": 8.042}, "sites": [["K", "2a", 0.25, 0.25, 0], ["Sc", "2b", 0.25, 0.25, 0.5], ["Se", "8m", 0.11, 0.89, 0.2995]], "relaxed_in": "r²SCAN+rVV10", "starting_structure": "a calculated one, made by putting other elements into a structure from the Materials Project or the Crystallography Open Database and relaxing it with the learned potential PET-OMat"}, "values": {"r²SCAN_gap_without_the_coupling_eV": 0.46, "r²SCAN_gap_with_the_coupling_eV": 0.45, "valence_top_at": "Γ", "conduction_bottom_at": "near k = (0.29, 0.28, 0.01)", "valence_spin_splitting_meV": 0, "valence_spin_splitting_coefficient_α_eV_Å": 0, "conduction_spin_splitting_meV": 0, "conduction_spin_splitting_coefficient_α_eV_Å": 0}, "ground_state": {"method": "r²SCAN+rVV10", "program": "dft", "energy_above_hull_meV_per_atom": 28, "magnetic_order": "none"}, "notes_on_the_results": {"notes": ["Without the coupling, neither edge is a threefold level that lies clear of the other bands, so no split-off energy is given.", "The remaining notes are on the crystal's structure and ground state.", "In r²SCAN+rVV10, a gap as narrow as this crystal's is often half the real one, or less."]}, "run_times": {"this_property": ["r²SCAN single point, 2 runs (12 atoms): 9 s (36 k-points) and 18 s (150 k-points) on 4 vCPUs (Intel Xeon).", "r²SCAN single point with band energies (12 atoms, 72 k-points, bands at 67 k-points): 10 s on 16 vCPUs (Intel Xeon).", "r²SCAN single point with band energies (12 atoms, 72 k-points, bands at 10 k-points): 14 s on 4 vCPUs (Intel Xeon).", "r²SCAN+SOC single point with band energies (12 atoms, 64 k-points, with a search for the band edges over many further k-points): 29 s on 16 vCPUs (Intel Xeon).", "Together these used 13 vCPU-minutes."]}}